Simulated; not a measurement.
{"formula": "Ba2RuIrSi2", "space_group": "P-4m2", "property": "orbital make-up of the electronic states", "method": {"name": "r²SCAN+rVV10, with Löwdin's projections of the states", "program": "our DFT code", "known_error": "In our tests on 61 crystals, our DFT code and VASP agreed within 0.05 eV on a centre and 1 point on a share nine times in ten, but another choice of orbitals often changes a share by 10 to 60% of itself, and typically moves a centre by 0.1 eV, or by 0.3 for an early metal's d and 0.7 for a metal's p."}, "notes": ["Our DFT code projects the states on free atoms' orbitals, made orthogonal by Löwdin's method, and our own script averages over energy, so counts and shares are approximate.", "A shell's centre is the mean energy of the middle 80% of its filled states, over all its element's atoms, and its marks are the means around their 10% and 90% points. Its count includes its share of the bonds, so a formally empty shell has one too.", "Energies are from the Fermi level, and states are counted down to −12 eV, or −17 for Ba 5p and Si 3p. A shell may have gaps between its marks, so its centre is a mean and needn't be a level. Weight in a distant band can pull a mark far out, and the centre too.", "Densities of states are of both spins, and are converged to about 5%, except beside narrow peaks and in dips. Those at the Fermi level are averaged over about 0.1 eV, so beside a steep edge they take in its tail.", "The rest of the states lies in shells that aren't named, such as most elements' outer s, or in no orbital, as between the atoms. Most metals' empty p shells aren't projected on, so their neighbours' counts and shares take in part of that weight.", "The empty d shell of Ba is projected on for the shares, and not for the counts.", "The d shell of Ba is wide enough to take in part of the neighbours' states, so its weight at the Fermi level can be too high.", "These states are calculated without spin–orbit coupling, which would split Ba 5p and Ir 5d.", "The remaining notes are on the crystal's structure and ground state.", "r²SCAN+rVV10 can give a metal moments that are too large, or that the real one lacks, and can choose the wrong order."], "values": {"filled_shells": {"Ba 5p": {"electrons_per_atom": 6.0, "centre_eV": -13.91, "lower_mark_eV": -14.2, "upper_mark_eV": -13.6}, "Ru 4d": {"electrons_per_atom": 7.7, "centre_eV": -2.39, "lower_mark_eV": -5.2, "upper_mark_eV": -0.8}, "Ir 5d": {"electrons_per_atom": 8.2, "centre_eV": -3.24, "lower_mark_eV": -5.6, "upper_mark_eV": -1.2}, "Si 3p": {"electrons_per_atom": 3.1, "centre_eV": -3.1, "lower_mark_eV": -5.9, "upper_mark_eV": -0.7}}, "states_at_the_fermi_level_per_eV_per_atom": 0.44, "mean_states_per_eV_per_atom_in_ranges_from_the_fermi_level": {"−1.5 to 0 eV": 0.77, "−0.3 to 0 eV": 0.63, "0 to 0.3 eV": 0.42, "0 to 1.5 eV": 0.52}, "shares_at_the_fermi_level_percent": {"Ba 5d": 45, "Si 3p": 17, "Ru 4d": 17, "Ir 5d": 9, "the rest": 12}, "states_at_the_fermi_level_per_eV_per_atom_of_its_element": {"Ba 5d": 0.6, "Ru 4d": 0.46, "Ir 5d": 0.23, "Si 3p": 0.23}}, "structure": {"cell": {"a": 4.198, "c": 9.465}, "sites": [["Ba", "2g", 0, 0.5, 0.2906], ["Ru", "1a", 0, 0, 0], ["Ir", "1b", 0.5, 0.5, 0], ["Si", "2g", 0, 0.5, 0.8828]], "relaxed_in": "r²SCAN+rVV10", "starting_structure": "a calculated one from the Open Quantum Materials Database"}, "ground_state": {"method": "r²SCAN+rVV10", "program": "our DFT code", "energy_above_hull_meV_per_atom": 0, "magnetic_order": "ferromagnetic", "kind_of_order_is_decided_in_this_method": false}, "notes_on_the_results": {"notes": ["Within 1.5 eV of the Fermi level the density of states, per eV and atom and averaged over about 0.1 eV, is highest (1.18) at −1.15 eV. It stays above half of that from −1.53 to −0.78 eV, which reaches beyond those 1.5 eV. Within 1.5 eV of the Fermi level it is lowest (0.39) at +0.70 eV."]}, "run_times": {"this_property": ["Our DFT code, r²SCAN+rVV10 single point with density of states, 2 runs (6 atoms, 324 k-points, 1,792-point k-mesh for the density of states, spin-polarised): 40 to 43 s each on 16 vCPUs (AMD EPYC).", "Of these, the runs added for the analysis of the shells (methods run: r²SCAN+rVV10) used 11 vCPU-minutes.", "Of these, the runs added for the analysis of the Fermi level (methods run: r²SCAN+rVV10) used 11 vCPU-minutes.", "A calculation may also rest on runs that weren't added for it."]}}